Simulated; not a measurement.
{"formula": "La2Cr3Si4", "space_group": "P2_1/c", "property": "magnetic ground state among collinear orders", "method": {"name": "r²SCAN", "program": "dft", "known_error": "On metals of V to Ni other than oxides and halides in our tests, it told rightly whether a magnet has a net moment or is an antiferromagnet in 82 of 96, made strong magnets' net moments 14% too large on average, and gave moments to 13 of 22 that have no magnetic order. Its competing phases and elements may have used any of our builds. Put on one zero, their energies agreed within 0.13 meV per atom in nine of ten, but about one magnetic run in fifty ended in another state."}, "notes": ["The moments are spins alone, and a site's is that within a sphere whose radius is about 0.4 of its atom's shortest bond.", "A label such as Cr1 counts that element's sites, in the structure's order.", "r²SCAN puts the magnetic metals Cr, Fe and Co too low in energy beside many of their compounds, so one that has been made can seem unstable, most of all where that element is among its competing phases.", "Plain r²SCAN's moments in the antiferromagnetic metals that we tested were about right where the measured ones are large, but 1 to 2 μB too high where those are about 2 μB or less. Plain r²SCAN also gives moments, small or large, to many metals that have no magnetic order.", "r²SCAN's large moments on Cr made several metals' volumes over 5% too large in our tests."], "caution": "Some of these results are doubtful; see the notes after them.", "structure": {"cell": {"a": 7.992, "b": 6.467, "c": 8.07, "beta": 118.86}, "sites": [["La", "4e", 0.329, 0.1895, 0.4795], ["Cr", "2a", 0, 0, 0], ["Cr", "4e", 0.1723, 0.6709, 0.2636], ["Si", "4e", -0.004, 0.644, 0.9036], ["Si", "4e", 0.3358, 0.658, 0.6088]], "relaxed_in": "r²SCAN", "starting_structure": "a guess, made by putting other elements into a known structure and scaling its cell"}, "values": {"magnetic_order": "antiferromagnetic", "kind_of_order_is_decided_in_this_method": false, "net_moment_μB_per_formula_unit": 0.0, "site_moments_μB": {"Cr1": [2.98, -2.98], "Cr2": [2.97, -2.97], "Si2": [0.03, -0.03]}, "list_of_orders": [{"order": "the ground state's order (spins opposed in all of the Cr1–Cr2 pairs at 2.85 Å, all at 3.05 Å and all of the Cr2–Cr2 pairs at 5.25 Å)", "energy_meV_per_magnetic_atom": -129}, {"order": "spins opposed in all of the Cr1–Cr2 pairs at 2.85 Å, all at 3.05 Å and none of the Cr2–Cr2 pairs at 5.25 Å", "energy_meV_per_magnetic_atom": -121}, {"order": "spins opposed in half of the Cr1–Cr2 pairs at 2.85 Å, half at 3.05 Å and all of the Cr2–Cr2 pairs at 5.25 Å", "energy_meV_per_magnetic_atom": -18.4}, {"order": "parallel spins", "energy_meV_per_magnetic_atom": 0}]}, "ground_state": {"method": "r²SCAN", "program": "dft", "energy_above_hull_meV_per_atom": 209}, "notes_on_the_results": {"notes": ["By their coarse meshes of k-points, the list's energies can be several meV off.", "The crystal's relaxation moved far from the starting structure.", "The magnetic order is undecided, since the lowest states are too close to rank with confidence. One of them has a net moment of 3.0 μB per formula unit, and the values are for another. Spins are opposed in all of the Cr1–Cr2 pairs at 2.85 Å and in all at 3.05 Å. The spins form alternating (100) layers, 1.2 to 4.6 Å apart.", "This is the lowest state found from 31 collinear starts. The list's distances and energies, per Cr, are from rougher runs with fewer k-points, on one structure close to the final one. With the two compared states relaxed and with the full k-points, this state lies 93 meV per Cr below parallel spins. The list leaves out further states, from +2.4 up."]}}